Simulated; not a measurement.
{"formula": "Sr3Sc2ZrAs6", "space_group": "C2/m", "property": "electric field gradients and quadrupole couplings", "method": {"name": "r²SCAN+rVV10", "program": "dft", "known_error": "In our tests on 74 crystals, 83 quadrupole couplings of various elements lay typically 10% from the measured ones, and within 25% four times in five, though small ones can be far off."}, "notes": ["The gradients are for atoms at rest. Vzz is the tensor's principal value of largest size. A coupling is the size of eQVzz/h, for the isotope's tabulated quadrupole moment Q (Stone, IAEA, INDC(NDS)-0833, 2021). A site's number counts its element's sites in the structure's order."], "caution": "Some of these results are doubtful; see the notes after them.", "values": {"sites": {"Sr1": {"Vzz_1e21_V_per_m2": -1.62, "asymmetry": 0.71, "isotope": "87Sr", "quadrupole_coupling_size_MHz": 11.9, "highest_NQR_line_MHz": 1.91}, "Sr2": {"Vzz_1e21_V_per_m2": -1.55, "asymmetry": 0.26, "isotope": "87Sr", "quadrupole_coupling_size_MHz": 11.4, "highest_NQR_line_MHz": 1.9}, "Sc": {"Vzz_1e21_V_per_m2": -0.16, "asymmetry": 0.08, "isotope": "45Sc", "quadrupole_coupling_size_MHz": 0.873, "highest_NQR_line_MHz": 0.187}, "Zr": {"Vzz_1e21_V_per_m2": 0.02}, "As1": {"Vzz_1e21_V_per_m2": -1.03, "asymmetry": 0.75, "Vzz_axis": "at 73° to its shortest bond (to Zr)", "isotope": "75As", "quadrupole_coupling_size_MHz": 7.72, "highest_NQR_line_MHz": 4.21}, "As2": {"Vzz_1e21_V_per_m2": -1.01, "asymmetry": 0.71, "Vzz_axis": "at 76° to its shortest bond (to Zr)", "isotope": "75As", "quadrupole_coupling_size_MHz": 7.62, "highest_NQR_line_MHz": 4.11}}}, "structure": {"cell": {"a": 7.027, "b": 12.182, "c": 7.386, "beta": 108.54}, "sites": [["Sr", "2a", 0, 0, 0], ["Sr", "4g", 0, 0.3328, 0], ["Sc", "4h", 0, 0.1666, 0.5], ["Zr", "2d", 0, 0.5, 0.5], ["As", "4i", 0.239, 0, 0.7103], ["As", "8j", 0.2356, 0.3344, 0.7102]], "relaxed_in": "r²SCAN+rVV10", "starting_structure": "a calculated one from the Alexandria database"}, "ground_state": {"method": "r²SCAN+rVV10", "program": "dft", "energy_above_hull_meV_per_atom": 89, "magnetic_order": "none"}, "notes_on_the_results": {"notes": ["At As1, a coarser mesh of k-points changes the gradient by 7%.", "By Löwdin's projections, As1's p orbital along the axis of Vzz holds 1.33 electrons, and the two across it 1.31 each on average; As2's p orbital along the axis of Vzz holds 1.33 electrons, and the two across it 1.31 each on average. These counts move charge from anions to cations, so they compare only between sites with like neighbours, and to about 0.03 electron. In our tests an imbalance of under 0.2 electron followed the gradient poorly.", "At Sr1, Sr2, Sc and Zr, a coarser mesh of k-points may change the gradient by up to a quarter, or by 0.04 × 10²¹ V/m² where it is small.", "At Zr the asymmetry comes out as 0.13, and 91Zr's coupling and highest NQR line as 0.082 and 0.024 MHz. Only Vzz is given as a value, and it shows only that the gradient is near zero, since in a metal so small a one may be mostly the k-mesh's noise."]}, "run_times": {"this_property": ["r²SCAN+rVV10 single point with electric field gradients, 2 runs (12 atoms): 19 s (648 k-points) and 19 s (288 k-points) on 16 vCPUs.", "r²SCAN+rVV10 single point (12 atoms, 288 k-points): 35 s on 16 vCPUs (Intel Xeon).", "Together these used 19 vCPU-minutes."]}}